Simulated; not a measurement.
{"formula": "Fe5Si3", "space_group": "Im-3m", "property": "surface energy and work function", "of": {"face": "(2 1 1)", "termination": "half a plane of Fe2Si2, with Fe3Si at 1.12 Å beneath it as cut"}, "method": {"name": "r²SCAN on a slab", "program": "dft", "known_error": "In our r²SCAN tests on four faces of Fe and Ni, work functions were 0.25 to 1.0 eV too low, and Fe's mean surface energy matched measurement; other magnets' are untested."}, "notes": ["The slab was started in the crystal's magnetic order, and no other was tried at the face.", "The surface stress is rough: in our test on one face of a metal, it went from 0.8 to 1.9 N/m with the mesh and the thickness.", "The moments are sizes, for each element's outermost atoms, however deep those lie. Each is within a sphere whose radius is about 0.4 of its atom's shortest bond, so a change in that bond at the face changes the value by that alone.", "The cut leaves half of one plane on each side, and a face that ends in a whole plane can have very different values.", "The cut breaks 43.3 Fe–Si (2.38 to 2.75 Å) and 32.5 Fe–Fe (2.38 to 2.75 Å) bonds per nm², for the two new faces together.", "The slab is bare and stoichiometric. A learned potential (PET-OMat) chose its cut and starting positions, from which r²SCAN relaxed it. A reconstruction may have been missed, and no other thickness was tried.", "The remaining notes are on the crystal's structure and ground state.", "r²SCAN puts the magnetic metals Cr, Fe and Co too low in energy beside many of their compounds, so one that has been made can seem unstable, most of all where that element is among its competing phases.", "r²SCAN can give a metal moments that are too large, or that the real one lacks, and can choose the wrong order."], "caution": "The crystal's structure or ground state is in some doubt; see the notes after the results.", "values": {"surface_energy_J_per_m2": 2.24, "work_function_eV": 4.71, "tensile_surface_stress_averaged_over_directions_N_per_m": 1.0, "outer_atoms_move_out_from_slab_middle_A": {"Fe": -0.01, "Si": 0.1}, "moment_within_spheres_of_topmost_atoms_μB": {"Fe": 2.55}, "their_moment_within_spheres_in_the_crystal_μB": {"Fe": 0.4}}, "structure": {"cell": {"a": 5.493}, "sites": [["Fe", "2a", 0, 0, 0], ["Fe", "8c", 0.25, 0.25, 0.25], ["Si", "6b", 0, 0.5, 0.5]], "relaxed_in": "r²SCAN", "starting_structure": "a calculated one from the Alexandria database", "slab": {"atoms": 40, "thickness_A": 11.2, "surface_cell": {"a": 4.76, "b": 7.77, "gamma": 90.0}}}, "ground_state": {"method": "r²SCAN", "program": "dft", "energy_above_hull_meV_per_atom": 44, "magnetic_order": "ferromagnetic"}, "notes_on_the_results": {"notes": ["Another cut of this face gives 2.24 J/m², as the mean of its two sides.", "The remaining notes are on the crystal's structure and ground state.", "Another structure of this formula, a measured one (COD 9009219) in space group P6_3/mcm, lies 37 meV per atom below the crystal."]}, "run_times": {"this_property": ["The learned potential PET-OMat, first guess at the structure, which DFT may not use (8 atoms): 8 s on 4 vCPUs (AMD EPYC).", "The learned potential PET-OMat, screening and relaxations of candidate slabs, 3 runs (at most 96 atoms): from 25 s (1 face) to 62 s (7 faces) on 16 vCPUs, summing to 1.9 min.", "r²SCAN relaxation in a fixed cell, 5 runs (spin-polarised, cell with vacuum): from 60 s (24 atoms, 64 k-points, 6 steps) to 4.5 min (40 atoms, 40 k-points, 11 steps) on 16 vCPUs (AMD EPYC), summing to 13 min.", "r²SCAN single point, 6 runs (spin-polarised): from 62 s (32 atoms, 100 k-points, cell with vacuum) to 2.9 min (40 atoms, 84 k-points, cell with vacuum) on 16 vCPUs (AMD EPYC), summing to 11 min.", "r²SCAN single point, 2 runs (8 atoms, spin-polarised): 96 s (2,448 k-points) and 1.9 min (2,400 k-points) on 4 vCPUs (AMD EPYC).", "Together these used 7.0 vCPU-hours.", "These runs were for 5 cuts of its faces together."]}}